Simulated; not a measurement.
{"formula": "Au5In2Sb2", "space_group": "P-1", "property": "plasma frequency and Fermi velocity", "method": {"name": "r²SCAN", "program": "The DFT code and BoltzTraP2 26.3.1", "known_error": "In our tests on 28 metals, its plasma frequencies missed the measured ones by 13% in the median and were mostly too high, most of all in the magnets Fe and FeSn, at 1.7 and 2.6 times the measured."}, "notes": ["BoltzTraP2 interpolated the bands from 4162 irreducible k-points. The sums over the Fermi surface are at 300 K, without spin–orbit coupling. The plasma frequency is Drude's, unscreened. All electrons are taken to have one mean free path λ, which isn't calculated. Correlations that make electrons heavier are left out.", "The remaining notes are on the crystal's structure and ground state.", "The crystal's structure is within 0.1 Å of space group C2/m."], "caution": "The crystal's structure or ground state is in some doubt; see the notes after the results.", "structure": {"cell": {"a": 4.11, "b": 6.877, "c": 8.644, "alpha": 116.71, "beta": 90.51, "gamma": 107.23}, "sites": [["Au", "1a", 0, 0, 0], ["Au", "2i", 0.341, 0.6814, 0.2248], ["Au", "2i", 0.3275, 0.6557, 0.5483], ["In", "2i", 0.3241, 0.6491, 0.8823], ["Sb", "2i", 0.0137, 0.0271, 0.3265]], "relaxed_in": "r²SCAN", "starting_structure": "a calculated one from the Alexandria database"}, "values": {"plasma_frequency_eV": 6.46, "rms_fermi_velocity_1e5_m_per_s": 10.1, "resistivity_times_mean_free_path_1e-16_ohm_m2": 12.6, "lowest_plasma_frequency_eV": 5.88, "highest_plasma_frequency_eV": 7.02, "resistivity_times_mean_free_path_along_best_axis_1e-16_ohm_m2": 10.9, "resistivity_times_mean_free_path_along_worst_axis_1e-16_ohm_m2": 14.6}, "ground_state": {"method": "r²SCAN", "program": "dft", "energy_above_hull_meV_per_atom": 45, "magnetic_order": "none"}, "notes_on_the_results": {"notes": ["The plasma frequency is 7.02 eV at 2° from a, 6.42 at 9° from [11−1] and 5.88 at 21° from [111], with a root mean square of 6.46. On their own k-mesh, these sums have 0.36 states per eV and atom at the Fermi level.", "The resistivity times λ is 10.9 × 10⁻¹⁶ Ω m² at 3° from a, 12.8 at 11° from [11−1] and 14.6 at 15° from [111], with a harmonic mean of 12.6.", "The remaining notes are on the crystal's structure and ground state.", "The crystal's relaxation moved far from the starting structure."]}, "run_times": {"this_property": ["r²SCAN single point with band energies, 11 runs (9 atoms, 240 k-points): from 11 s (bands at 193 k-points) to 48 s (bands at 1,040 k-points) on 16 vCPUs, summing to 6.0 min.", "BoltzTraP2, band interpolation and Boltzmann transport, 3 runs (9 atoms, 7 bands): from 13 s (193 irreducible k-points) to 20 s (1,544 irreducible k-points) on 4 vCPUs (Intel Xeon), summing to 46 s.", "BoltzTraP2, band interpolation and Boltzmann transport (9 atoms, 7 bands, 4,162 irreducible k-points): 44 s on 32 vCPUs (Intel Xeon).", "Together these used 2.1 vCPU-hours."]}}